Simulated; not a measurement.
{"material": "amorphous Si₀.₅Sm₀.₅O₁.₂₇N₀.₃₂ on Si₃Ge", "family": "amorphous insulators on silicon, germanium and other cubic channels", "design": {"channel": "Si3Ge", "host": "Si", "guest": "Sm", "share": 0.5, "nitrogen": 0.2}, "what": "one cell of amorphous Si₀.₅Sm₀.₅O₁.₂₇N₀.₃₂", "formula": "Sm21N13O54Si21", "method": "Quenched from the melt with the learned potential PET-MAD, which also gave the vibrations, and relaxed with its cell in r²SCAN (our DFT code). The gap with vibrations is from one snapshot, so its difference from the gap at rest is noisy. A gap is at Γ. It passes over one filled level for every 20 anions, and up to as many empty ones that are spread over fewer than ten atoms. The optical permittivity is from r²SCAN in VASP.", "check_against_measurements": {"summary": "This method failed its check, against internal photoemission from one group on 12 channels and photoemission from seven groups on silicon. Between channels, a change in the insulator's conduction edge over the channel's valence edge was 0.68 eV off (root mean square), where 0.5 was allowed and predicting no change gives 0.70. A change of insulator was 0.69 eV off for electrons, against 0.64, and 0.87 for holes, against 0.92. Without silica, both were about twice as far off as predicting no change. Against internal photoemission, the conduction edges of insulators other than silica lay 0.5 eV too low on silicon, on average, and 0.5 eV too high on germanium. Barriers for holes were 0.7 eV too high on average, and Al₂O₃'s and HfO₂'s on silicon 0.9 to 2.3 eV too high. Nine of the alloy channels weren't compared, SiGe among them. The channel's gap, which the barrier for electrons subtracts, is unchecked, as are the density, the permittivity and the bonds.", "properties": {}}, "known_limit": "Where our DFT code holds a lanthanide's 4f shell in the core, it uses pslibrary's PAW files with an added f projector. That projector was set by agreement with VASP, so a repeat in VASP isn't wholly independent.", "caveats": ["The learned potential treated Sm as Y. DFT has Sm with its 4f shell in the core, so the edges leave out any 4f levels.", "By our own rule, a cell is partly crystallised if its cations' strongest Bragg peak is over half a perfect crystal's. Glassy ones have 0.15 to 0.4 of it, and some lie between.", "The hybrid's gaps of these glasses can miss those of real films by about 2 eV either way. Silica's is 9.9 eV against a measured 8.9 (Afanas'ev and Stesmans, 2000)."], "quench_ps": 13.8, "partly_crystallised": false, "density_g_cm3": 5.098, "optical_permittivity_zz": 3.455, "gap_ev": {"r2scan": 3.502, "hse06": 4.378, "dielectric_dependent_pbe0": 5.432, "dielectric_dependent_pbe0_with_vibrations": 5.479}, "cations": {"Si": {"anions_around": 4.0, "median_bond_angstrom": 1.661}, "Sm": {"anions_around": 6.524, "median_bond_angstrom": 2.406}}, "largest_force_left_ev_angstrom": 0.049, "structure_from_learned_potential": {"lattice_angstrom": [[11.456, 0.0, 0.0], [0.0, 11.456, 0.0], [0.0, 0.0, 11.456]], "sites_fractional": [["O", 0.1592, 0.5686, 0.6725], ["O", 0.358, 0.4907, 0.9318], ["O", 0.6028, 0.5817, 0.8717], ["O", 0.0771, 0.3698, 0.9204], ["N", 0.4568, 0.76, 0.3717], ["O", 0.999, 0.9764, 0.4181], ["Sm", 0.0916, 0.8746, 0.9255], ["Sm", 0.1031, 0.1116, 0.6203], ["Sm", 0.9355, 0.6467, 0.3605], ["O", 0.09, 0.7716, 0.7513], ["Si", 0.5699, 0.0684, 0.1509], ["O", 0.1252, 0.3657, 0.1517], ["N", 0.5373, 0.2074, 0.8166], ["Sm", 0.3151, 0.013, 0.1805], ["Sm", 0.3534, 0.1134, 0.852], ["O", 0.4047, 0.4838, 0.7239], ["Si", 0.4958, 0.8504, 0.2598], ["Sm", 0.0332, 0.6175, 0.0557], ["N", 0.8197, 0.1548, 0.893], ["O", 0.6229, 0.9332, 0.5574], ["Si", 0.5681, 0.2205, 0.6747], ["Si", 0.1198, 0.9045, 0.4211], ["Si", 0.3947, 0.8524, 0.8051], ["O", 0.1677, 0.0061, 0.0554], ["N", 0.2717, 0.2553, 0.9787], ["N", 0.4606, 0.1166, 0.0587], ["Si", 0.8619, 0.9365, 0.4091], ["O", 0.1074, 0.76, 0.4177], ["O", 0.6638, 0.7609, 0.9803], ["N", 0.7806, 0.9576, 0.7603], ["Si", 0.8968, 0.5061, 0.6331], ["O", 0.1169, 0.5876, 0.8896], ["O", 0.7154, 0.3854, 0.4392], ["O", 0.9173, 0.1335, 0.6682], ["Sm", 0.5308, 0.7598, 0.5587], ["O", 0.6575, 0.1667, 0.2088], ["Si", 0.3942, 0.5033, 0.0686], ["N", 0.8143, 0.3431, 0.0965], ["O", 0.4913, 0.6132, 0.0724], ["Si", 0.4041, 0.3676, 0.376], ["N", 0.3786, 0.3705, 0.5237], ["O", 0.2987, 0.203, 0.2021], ["O", 0.1698, 0.9363, 0.5506], ["Sm", 0.8913, 0.3384, 0.89], ["Si", 0.3782, 0.2431, 0.0871], ["Si", 0.692, 0.5116, 0.4989], ["Si", 0.1962, 0.4694, 0.2272], ["O", 0.0337, 0.1893, 0.033], ["O", 0.8384, 0.525, 0.9602], ["O", 0.4851, 0.2541, 0.3499], ["Sm", 0.2435, 0.7337, 0.2434], ["N", 0.4641, 0.3682, 0.0897], ["Si", 0.0746, 0.6331, 0.7657], ["Sm", 0.6414, 0.0461, 0.8768], ["O", 0.6753, 0.0036, 0.07], ["O", 0.6941, 0.759, 0.6784], ["O", 0.2642, 0.3917, 0.3298], ["O", 0.7561, 0.5282, 0.6252], ["O", 0.0469, 0.1109, 0.2364], ["O", 0.1269, 0.7668, 0.1007], ["O", 0.884, 0.5834, 0.1776], ["O", 0.0181, 0.017, 0.8193], ["Sm", 0.5204, 0.4072, 0.8676], ["Si", 0.471, 0.4478, 0.6077], ["O", 0.2565, 0.1664, 0.4805], ["O", 0.1, 0.5618, 0.2752], ["O", 0.9162, 0.7578, 0.9701], ["O", 0.4607, 0.1647, 0.5913], ["O", 0.7834, 0.0545, 0.3987], ["Sm", 0.2146, 0.7556, 0.6048], ["O", 0.0249, 0.2289, 0.4833], ["Si", 0.8035, 0.4894, 0.098], ["Sm", 0.1446, 0.2278, 0.3394], ["O", 0.7247, 0.6159, 0.4087], ["O", 0.9075, 0.3764, 0.6887], ["Sm", 0.6199, 0.349, 0.23], ["O", 0.4832, 0.4714, 0.3224], ["O", 0.9352, 0.9864, 0.0804], ["O", 0.2092, 0.9295, 0.3158], ["Sm", 0.2313, 0.4266, 0.802], ["Sm", 0.5794, 0.629, 0.2766], ["O", 0.6215, 0.8005, 0.208], ["N", 0.511, 0.9986, 0.27], ["Si", 0.7381, 0.889, 0.6367], ["N", 0.3842, 0.786, 0.6744], ["Sm", 0.5907, 0.0865, 0.4359], ["O", 0.4416, 0.7585, 0.9037], ["O", 0.8392, 0.8705, 0.5346], ["O", 0.2744, 0.9204, 0.8499], ["O", 0.8591, 0.8352, 0.3059], ["O", 0.678, 0.1739, 0.6005], ["Si", 0.8845, 0.0628, 0.7902], ["Si", 0.5462, 0.6825, 0.9577], ["Sm", 0.7793, 0.6862, 0.843], ["Si", 0.0514, 0.064, 0.1065], ["O", 0.5513, 0.5466, 0.5389], ["Si", 0.3311, 0.234, 0.5798], ["O", 0.6763, 0.5182, 0.153], ["Sm", 0.821, 0.1538, 0.0949], ["O", 0.4838, 0.9646, 0.8104], ["O", 0.3881, 0.836, 0.1625], ["O", 0.5764, 0.3655, 0.6615], ["Sm", 0.8479, 0.248, 0.5364], ["Si", 0.1358, 0.2913, 0.0233], ["O", 0.9364, 0.6002, 0.7365], ["N", 0.2851, 0.5523, 0.1516], ["Sm", 0.7918, 0.8399, 0.1115], ["N", 0.2558, 0.2308, 0.7074], ["O", 0.951, 0.5305, 0.508]]}, "structure_after_r2scan": {"lattice_angstrom": [[11.559, 0.034, 0.284], [0.034, 11.817, 0.026], [0.284, 0.026, 11.439]], "sites_fractional": [["O", 0.1706, 0.5927, 0.6335], ["O", 0.3554, 0.4822, 0.9295], ["O", 0.5997, 0.5874, 0.8738], ["O", 0.097, 0.3905, 0.9446], ["N", 0.4473, 0.7712, 0.4061], ["O", 0.9921, 0.9701, 0.39], ["Sm", 0.0823, 0.8699, 0.9204], ["Sm", 0.103, 0.1116, 0.6331], ["Sm", 0.9345, 0.6324, 0.3549], ["O", 0.1053, 0.7853, 0.7312], ["Si", 0.5665, 0.0655, 0.1631], ["O", 0.1263, 0.3383, 0.1651], ["N", 0.5451, 0.2105, 0.8109], ["Sm", 0.3212, 0.9941, 0.1435], ["Sm", 0.3567, 0.1182, 0.8418], ["O", 0.4153, 0.4981, 0.7198], ["Si", 0.4862, 0.8505, 0.2843], ["Sm", 0.0381, 0.5911, 0.0344], ["N", 0.8218, 0.1469, 0.923], ["O", 0.6292, 0.941, 0.5673], ["Si", 0.573, 0.224, 0.6671], ["Si", 0.1192, 0.9162, 0.4011], ["Si", 0.4005, 0.8555, 0.8209], ["O", 0.1581, 0.0053, 0.0492], ["N", 0.2822, 0.2439, 0.986], ["N", 0.4783, 0.118, 0.0578], ["Si", 0.8602, 0.9223, 0.3932], ["O", 0.1241, 0.7773, 0.384], ["O", 0.6564, 0.7512, 0.9956], ["N", 0.7849, 0.9931, 0.7477], ["Si", 0.8915, 0.519, 0.6339], ["O", 0.0999, 0.589, 0.8476], ["O", 0.7153, 0.3939, 0.4368], ["O", 0.9268, 0.1869, 0.7146], ["Sm", 0.5504, 0.7616, 0.5817], ["O", 0.6409, 0.163, 0.2298], ["Si", 0.3878, 0.4888, 0.0668], ["N", 0.8035, 0.3384, 0.1091], ["O", 0.4772, 0.6021, 0.0762], ["Si", 0.3892, 0.366, 0.3818], ["N", 0.3711, 0.3758, 0.5318], ["O", 0.3105, 0.1844, 0.2024], ["O", 0.1602, 0.942, 0.5329], ["Sm", 0.9056, 0.3208, 0.9018], ["Si", 0.3867, 0.2351, 0.0886], ["Si", 0.6959, 0.514, 0.4985], ["Si", 0.187, 0.4444, 0.2363], ["O", 0.0466, 0.1922, 0.0068], ["O", 0.8431, 0.5138, 0.9652], ["O", 0.4746, 0.2595, 0.3579], ["Sm", 0.239, 0.7048, 0.2251], ["N", 0.4632, 0.3626, 0.0876], ["Si", 0.0804, 0.6529, 0.7264], ["Sm", 0.6414, 0.0567, 0.8924], ["O", 0.6751, 0.0003, 0.0895], ["O", 0.7128, 0.7823, 0.6967], ["O", 0.253, 0.3706, 0.3375], ["O", 0.7495, 0.5371, 0.6281], ["O", 0.0086, 0.1257, 0.2109], ["O", 0.1313, 0.7454, 0.0821], ["O", 0.8934, 0.5608, 0.1779], ["O", 0.0155, 0.0181, 0.8083], ["Sm", 0.5273, 0.4084, 0.8636], ["Si", 0.4722, 0.4488, 0.6014], ["O", 0.2599, 0.1704, 0.4934], ["O", 0.0989, 0.54, 0.2893], ["O", 0.913, 0.7496, 0.9696], ["O", 0.4601, 0.1718, 0.5979], ["O", 0.7725, 0.0199, 0.3528], ["Sm", 0.2504, 0.7721, 0.5707], ["O", 0.0185, 0.2053, 0.4866], ["Si", 0.8029, 0.4813, 0.1043], ["Sm", 0.1507, 0.1837, 0.3313], ["O", 0.7295, 0.6187, 0.4116], ["O", 0.9063, 0.4082, 0.7129], ["Sm", 0.6115, 0.3512, 0.2325], ["O", 0.4575, 0.472, 0.3214], ["O", 0.937, 0.9818, 0.0625], ["O", 0.2009, 0.9846, 0.3062], ["Sm", 0.2313, 0.4442, 0.7822], ["Sm", 0.5694, 0.6262, 0.2954], ["O", 0.6124, 0.799, 0.2311], ["N", 0.4962, 0.994, 0.2742], ["Si", 0.7466, 0.9076, 0.6405], ["N", 0.3925, 0.7956, 0.6888], ["Sm", 0.5913, 0.0838, 0.4312], ["O", 0.4409, 0.7601, 0.9187], ["O", 0.841, 0.8804, 0.5295], ["O", 0.282, 0.922, 0.8709], ["O", 0.8637, 0.8127, 0.3037], ["O", 0.6844, 0.1846, 0.5857], ["Si", 0.8857, 0.0786, 0.8032], ["Si", 0.5404, 0.6789, 0.9676], ["Sm", 0.7817, 0.6772, 0.8494], ["Si", 0.0416, 0.0695, 0.0862], ["O", 0.5525, 0.5441, 0.5276], ["Si", 0.3304, 0.2399, 0.5862], ["O", 0.678, 0.5254, 0.1593], ["Sm", 0.8192, 0.147, 0.1344], ["O", 0.4912, 0.9615, 0.8218], ["O", 0.3886, 0.8202, 0.1852], ["O", 0.5737, 0.3653, 0.6509], ["Sm", 0.8601, 0.2811, 0.5553], ["Si", 0.1483, 0.2899, 0.026], ["O", 0.9411, 0.6322, 0.6962], ["N", 0.2694, 0.5233, 0.147], ["Sm", 0.7858, 0.838, 0.1186], ["N", 0.2533, 0.2409, 0.7156], ["O", 0.9348, 0.4977, 0.5014]]}, "run_times": ["r²SCAN and HSE06 on the channel's crystal in our DFT code (8 atoms): 120 s on 16 vCPUs (Intel Xeon).", "melt, quench and vibrations of the glass with PET-MAD, 6 runs (109 atoms): 1,698 to 2,359 s each on 4 vCPUs (AMD EPYC).", "r²SCAN relaxation of the glass in our DFT code, 6 runs (109 atoms): 157 to 579 s each on 16 vCPUs (AMD EPYC, Intel Xeon).", "levels of the glass in our DFT code, once with HSE06 and twice with dielectric-dependent PBE0, 6 runs (109 atoms): 177 to 545 s each on 16 vCPUs (AMD EPYC, Intel Xeon).", "melt and quench of the insulator on the channel with PET-MAD, 10 runs (227 atoms): 694 to 3,083 s each on 16 vCPUs (AMD EPYC, Intel Xeon).", "r²SCAN relaxation of the stack in our DFT code, 10 runs (227 atoms): 159 to 442 s each on 16 vCPUs (AMD EPYC, Intel Xeon)."]}